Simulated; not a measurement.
{"formula": "C2H3ClCuN", "space_group": "Pnma", "property": "point defect", "of": {"defect": "H vacancy", "site": ["H", "4c", 0.2009, 0.25, 0.4331]}, "method": {"name": "HSE06 supercell at one k-point, with the atoms held where r²SCAN+rVV10 left them after a search in PBEsol, and corrected for its size", "program": "VASP 6.6.1, with our DFT code for the band gap and the permittivities, and pydefect 0.10.1 for the correction"}, "notes": ["Only the nearest neighbours are listed, so longer bonds may be left out.", "The remaining notes are on the crystal's structure and ground state.", "r²SCAN binds monovalent Cu in halides too weakly against divalent Cu and the metal, by 0.3 to 0.5 eV for each Cu atom in our tests against measurement. So it makes the real CuCl, CuBr and CuI unstable, and halides with less Cu too stable.", "r²SCAN+rVV10 puts Cu's and Ag's filled d levels too high, so such a compound's gap is typically 0.6 to 1.1 eV too narrow, and can close."], "caution": "Some of these results are doubtful; see the notes after them.", "structure": {"cell": {"a": 8.479, "b": 3.805, "c": 11.948}, "sites": [["Cu", "4c", 0.1189, 0.25, 0.0618], ["C", "4c", 0.1307, 0.25, 0.3564], ["C", "4c", 0.4653, 0.25, 0.1171], ["N", "4c", 0.3329, 0.25, 0.094], ["H", "4c", 0.2009, 0.25, 0.4331], ["H", "8d", 0.1606, 0.0195, 0.3067], ["Cl", "4c", 0.0231, 0.25, 0.874]], "relaxed_in": "r²SCAN+rVV10", "starting_structure": "a measured one from the Crystallography Open Database"}, "values": {"host_band_gap_eV": 4.27, "stable_charges": [0, -1], "transition_levels": [{"charges": "0/-1", "above_valence_band_eV": 1.49, "below_conduction_band_eV": 2.79}]}, "ground_state": {"method": "r²SCAN+rVV10", "program": "our DFT code", "energy_above_hull_meV_per_atom": 254, "magnetic_order": "none"}, "notes_on_the_results": {"notes": ["The perfect crystal gains by a distortion that a defect or a carrier set off in another calculation, so it is probably unstable at 0 K, and these numbers are for the undistorted form.", "Charges from +3 to −1 were calculated, in a supercell of 128 atoms whose images lie 11.4 Å apart. There, at one mean-value k-point, away from Γ, VASP relaxed eleven defect structures with PBEsol, and then, with r²SCAN+rVV10, the best at each charge that the defect held. A relaxation stops, often at its first step in the second functional, once it is predicted to gain under 4 meV more in the first or 8 meV in the second, and that gain is counted. One that runs out of steps may have up to 50 meV left. The size correction (after Kumagai and Oba) uses a static permittivity taken as 4.1 to 8.5 by axis. In our DFT code's perturbation theory with r²SCAN a polar vibration is imaginary, at 115i cm⁻¹, so the crystal has no static permittivity of its own, and that vibration is taken as real and very soft. Of two sites it is on the one that is lowest at a charge of +1, by 0.60 eV in PBEsol. Its other charges were started only there, and on another site its levels may differ.", "VASP then ran HSE06 on two of the defect's structures and on the perfect cell, with the atoms held. Those are the states that were stable in r²SCAN or might become so, and the hybrid hasn't tested any other charge. The valence-band top is the perfect cell's highest level, moved by r²SCAN's step from its k-point to the true top, and the gap of 4.3 eV is HSE06's by our DFT code.", "As the Fermi level rises through the gap, the defect's charge goes from 0 to −1. (0/−1) lies 1.49 eV above the valence-band top and 2.79 eV below the conduction-band bottom. No positive state was found to be stable in the gap.", "Counting from the valence-band top, the study from r²SCAN+rVV10's energies, in the same gap, has (0/−1) not settled.", "At a charge of 0, with one unpaired electron and 49% of the atoms' spin on one Cu, one Cu atom nearby moves 1.3 Å towards the site, and then has 1 N at 1.93 Å, 1 C at 2.02 Å and 2 Cl at 2.33 Å. At a charge of −1, one Cu atom nearby moves 1.6 Å towards the site, and then has 1 N at 1.88 Å and 1 C at 1.99 Å.", "Not every starting structure settled in the search for a distortion that traps a hole at a charge of −1, so a lower state at a charge of 0 may have been missed.", "HSE06 often makes so wide a gap too narrow, by a few tenths of an eV or, in the widest, by over 2 eV, so levels may lie further from one edge or both than is given, and one just inside the true gap may be missed.", "The remaining notes are on the crystal's structure and ground state.", "Its volume ends 8% smaller than in the measured structure from which it began. The calculation leaves out thermal and zero-point expansion."], "on_the_method": {"known_error": "This sort of defect wasn't checked systematically, but donors' levels deeper than 0.1 eV were 0.3 eV from measured ones on average, and anion vacancies' 0.5 eV."}}, "run_times": {"this_property": ["Our DFT code, r²SCAN single point (32 atoms, 24 k-points): 11 s on 4 vCPUs (AMD EPYC).", "Our DFT code, r²SCAN single point (32 atoms, 120 k-points): 9 s on 16 vCPUs (AMD EPYC).", "Our DFT code, r²SCAN single point with band energies, 3 runs (32 atoms, 24 k-points): from 6 s (bands at 18 k-points) to 14 s (bands at 53 k-points) on 16 vCPUs (AMD EPYC), summing to 28 s.", "Our DFT code, HSE06 single point with band energies (32 atoms, 30 k-points, bands at 3 k-points): 2.2 min on 16 vCPUs (AMD EPYC).", "Our DFT code, r²SCAN single point with band energies (32 atoms, 48 k-points, bands at 4 k-points): 23 s on 4 vCPUs (AMD EPYC).", "Our DFT code, r²SCAN DFPT Γ-point phonons, permittivity and Born charges with their ground state (32 atoms, 24 k-points, further k-points of its own for the field's response): 79 s on 16 vCPUs (AMD EPYC).", "pydefect, finite-size charge corrections, 28 runs: 2 to 10 s each on 4 vCPUs, summing to 2.5 min.", "Its runs, timed or not, include those on the perfect crystal, and the semilocal search for the defect's structures."]}}